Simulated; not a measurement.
{"formula": "MgZr4C2Bi", "space_group": "P-6m2", "property": "plasma frequency and Fermi velocity", "method": {"name": "r²SCAN", "program": "The DFT code and BoltzTraP2 26.3.1", "known_error": "In our tests on 28 metals, its plasma frequencies missed the measured ones by 13% in the median and were mostly too high, most of all in the magnets Fe and FeSn, at 1.7 and 2.6 times the measured."}, "notes": ["BoltzTraP2 interpolated the bands from 700 irreducible k-points. The sums over the Fermi surface are at 300 K, without spin–orbit coupling. The plasma frequency is Drude's, unscreened. All electrons are taken to have one mean free path λ, which isn't calculated. Correlations that make electrons heavier are left out."], "structure": {"cell": {"a": 3.397, "c": 15.229}, "sites": [["Mg", "1a", 0, 0, 0], ["Zr", "2g", 0, 0, 0.3377], ["Zr", "2h", "1/3", "2/3", 0.1773], ["C", "2i", "2/3", "1/3", 0.2577], ["Bi", "1d", "1/3", "2/3", 0.5]], "relaxed_in": "r²SCAN", "starting_structure": "a calculated one from the Open Quantum Materials Database"}, "values": {"plasma_frequency_eV": 4.16, "rms_fermi_velocity_1e5_m_per_s": 4.9, "resistivity_times_mean_free_path_1e-16_ohm_m2": 15.8, "lowest_plasma_frequency_eV": 1.67, "highest_plasma_frequency_eV": 4.95, "resistivity_times_mean_free_path_along_best_axis_1e-16_ohm_m2": 11.5, "resistivity_times_mean_free_path_along_worst_axis_1e-16_ohm_m2": 62.2}, "ground_state": {"method": "r²SCAN", "program": "dft", "energy_above_hull_meV_per_atom": 78, "magnetic_order": "none"}, "notes_on_the_results": {"notes": ["The plasma frequency is 4.95 eV in the ab plane and 1.67 along c, with a root mean square of 4.16. On their own k-mesh, these sums have 0.52 states per eV and atom at the Fermi level.", "The resistivity times λ is 11.5 × 10⁻¹⁶ Ω m² in the ab plane and 62.2 along c, with a harmonic mean of 15.8."]}, "run_times": {"this_property": ["r²SCAN single point with band energies, 2 runs (8 atoms, 432 k-points): 16 s (bands at 48 k-points) and 24 s (bands at 120 k-points) on 4 vCPUs (AMD EPYC).", "r²SCAN single point with band energies, 5 runs (8 atoms, 432 k-points): from 12 s (bands at 300 k-points) to 18 s (bands at 700 k-points) on 16 vCPUs (AMD EPYC), summing to 80 s.", "BoltzTraP2, band interpolation and Boltzmann transport, 4 runs (8 atoms): from 6 s (6 bands, 48 irreducible k-points) to 11 s (7 bands, 700 irreducible k-points) on 4 vCPUs (AMD EPYC), summing to 30 s.", "Together these used 26 vCPU-minutes."]}}